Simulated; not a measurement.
{"formula": "Y2TiPt3Ge4", "space_group": "P-4m2", "property": "orbital make-up of the electronic states", "method": {"name": "r²SCAN, with Löwdin's projections of the states", "program": "our DFT code", "known_error": "In our tests on 61 crystals, our DFT code and VASP agreed within 0.05 eV on a centre and 1 point on a share nine times in ten, but another choice of orbitals often changes a share by 10 to 60% of itself, and typically moves a centre by 0.1 eV, or by 0.3 for an early metal's d and 0.7 for a metal's p."}, "notes": ["Our DFT code projects the states on free atoms' orbitals, made orthogonal by Löwdin's method, and our own script averages over energy, so counts and shares are approximate.", "A shell's centre is the mean energy of the middle 80% of its filled states, over all its element's atoms, and its marks are the means around their 10% and 90% points. Its count includes its share of the bonds, so a formally empty shell has one too.", "Energies are from the Fermi level, and states are counted down to −12 eV, or −17 for Y 4d, Ti 3d, Ge 4s and Ge 4p. A shell may have gaps between its marks, so its centre is a mean and needn't be a level. Weight in a distant band can pull a mark far out, and the centre too.", "Densities of states are of both spins, and are converged to about 5%, except beside narrow peaks and in dips. Those at the Fermi level are averaged over about 0.1 eV, so beside a steep edge they take in its tail.", "The rest of the states lies in shells that aren't named, such as most elements' outer s, or in no orbital, as between the atoms. Most metals' empty p shells aren't projected on, so their neighbours' counts and shares take in part of that weight.", "The d shell of Y is wide enough to take in part of the neighbours' states, so its weight in the filled states and at the Fermi level can be too high.", "These states are calculated without spin–orbit coupling, which would split Pt 5d."], "structure": {"cell": {"a": 4.123, "c": 10.929}, "sites": [["Y", "2g", 0, 0.5, 0.2528], ["Ti", "1a", 0, 0, 0], ["Pt", "1b", 0.5, 0.5, 0], ["Pt", "2g", 0, 0.5, 0.6323], ["Ge", "1c", 0.5, 0.5, 0.5], ["Ge", "1d", 0, 0, 0.5], ["Ge", "2g", 0, 0.5, 0.8576]], "relaxed_in": "r²SCAN", "starting_structure": "a calculated one from the Alexandria database"}, "values": {"filled_shells": {"Y 4d": {"electrons_per_atom": 2.0, "centre_eV": -2.82, "lower_mark_eV": -7.9, "upper_mark_eV": -0.5}, "Ti 3d": {"electrons_per_atom": 2.9, "centre_eV": -1.81, "lower_mark_eV": -5.4, "upper_mark_eV": -0.2}, "Pt 5d": {"electrons_per_atom": 8.9, "centre_eV": -4.15, "lower_mark_eV": -5.9, "upper_mark_eV": -2.0}, "Ge 4s": {"electrons_per_atom": 1.4, "centre_eV": -9.31, "lower_mark_eV": -11.6, "upper_mark_eV": -3.1}, "Ge 4p": {"electrons_per_atom": 3.0, "centre_eV": -3.8, "lower_mark_eV": -7.1, "upper_mark_eV": -0.9}}, "states_at_the_fermi_level_per_eV_per_atom": 0.36, "mean_states_per_eV_per_atom_in_ranges_from_the_fermi_level": {"−1.5 to 0 eV": 0.49, "−0.3 to 0 eV": 0.39, "0 to 0.3 eV": 0.32, "0 to 1.5 eV": 0.56}, "shares_at_the_fermi_level_percent": {"Ti 3d": 31, "Ge 4p": 22, "Y 4d": 21, "Pt 5d": 17, "Ge 4s": 3, "the rest": 6}, "states_at_the_fermi_level_per_eV_per_atom_of_its_element": {"Y 4d": 0.37, "Ti 3d": 1.12, "Pt 5d": 0.2, "Ge 4s": 0.03, "Ge 4p": 0.19}}, "ground_state": {"method": "r²SCAN", "program": "our DFT code", "energy_above_hull_meV_per_atom": 102, "magnetic_order": "none"}, "notes_on_the_results": {"notes": ["Within 1.5 eV of the Fermi level the density of states, per eV and atom and averaged over about 0.1 eV, is highest (0.82) at +0.50 eV. It stays above half of that from +0.33 to +1.43 eV. Within 1.5 eV of the Fermi level it is lowest (0.33) at +0.10 eV."]}, "run_times": {"this_property": ["Our DFT code, r²SCAN single point with density of states (10 atoms, 324 k-points, 1,536-point k-mesh for the density of states): 42 s on 16 vCPUs (Intel Xeon)."]}}